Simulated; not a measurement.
{"property": "formation energy and charge levels of a defect in a 2D semiconductor or insulator", "host": "monolayer InSe (GaSe type)", "formula": "InSe", "defect": "Bi on a site of In beside a vacancy on a site of Se", "symbol": "Bi_In–v_Se", "series": ["Atoms on a site of In, beside a vacancy on a site of Se, in monolayer InSe, with what is put in changing", "Monolayers with Bi on the site of a cation beside a vacancy on the site of an anion, with the host changing"], "method": "Plane-wave PAW DFT in our DFT code, on a free-standing monolayer that repeats only in its plane, with no symmetry and no vibrations. r²SCAN+rVV10 made 86 rough relaxations in a cell of 36 sites at one k-point, from different sites, remade bonds, random moves and net spins, and from the lowest neutral shapes among 120 relaxations in a learned potential. The search had no starts from the learned potential PET-MAD. In 3,051 other cases its starts gave a neutral form over 0.1 eV (4% of a typical gap) below the other first starts' in 1.0%, and such a form of another defect in 2.4%. That test covered only neutral states. r²SCAN+rVV10 relaxed the lowest few at each charge in the main cell of 144 sites at Γ, and HSE06, which has no dispersion here, relaxed the lowest few of those, and each charge's shape at the next. r²SCAN+rVV10 also tried HSE06's lowest. rev-vdW-DF2 relaxed only r²SCAN+rVV10's lowest, or failing that HSE06's. Each of these three functionals has its own lattice, which is held. Forces were brought under 0.025 eV/Å. The charges from −2 to +2 were tried. The screened hybrid is a single point on HSE06's structure. It is r²SCAN with a share of exact exchange that follows the sheet's calculated screening, from 14% at short range to 100% at long range. Spin–orbit coupling is only in the values that name it, which are single points with any moment along the normal. Each listed charge's lowest state in the main cell was tested by our DFT code's search for lower electronic states. A charged cell is corrected to a lone defect by our own form of the dielectric-slab correction (after Komsa and others, Phys. Rev. X 4, 031044), with r²SCAN+rVV10's static polarisabilities and the far atoms' potentials.", "lab_check_and_known_error": "This kind missed its lab check for levels, sites and ionisation energies, and passed it for the type of doping. The levels were measured by tunnelling in Mo and W dichalcogenides on substrates, while these sheets are free, and are themselves uncertain by 0.1 to 0.35 eV. With spin–orbit shifts added, HSE06's one-electron levels missed 21 measured depths by 0.30 eV on average (14% of the gap, against a mark of 10%), mostly by being shallower, and ordered 87% of clearly different pairs rightly. Its charge transition levels missed 12 by 0.29 eV (15%), the screened hybrid's by 0.27 (14%), and both ordered only 55% rightly. HSE06 had the measured type of doping in 24 of 26 cases, and the site, shape or spin in 10 of 14, some of them measured on thicker crystals, and two hosts' ionisation energies missed by 3% on average. Before doubtful measurements were set aside those were 25 of 29, 10 of 15 and, for three hosts, 6%. No formation energy was checked against a measurement. In r²SCAN+rVV10, and mostly in Mo and W dichalcogenides, a cell about twice as large moved formation energies and levels by 0.02 eV on average (under 1% of the mean energy or gap), though a shallow carrier's can move by 0.2. In that functional VASP repeated 49 formation energies to 0.02 eV on average (0.7% of their mean size), and 99 levels to under 0.01 eV (0.3% of the gap). In 59 cases from across this kind, a search with three times the starts found an HSE06 state that was over 0.1 eV lower (4% of a typical gap) at 10 of 195 charges, by up to 0.85 eV, though at none in a Mo or W dichalcogenide.", "definitions": "A defect counts as named while its guests stay near their sites and no other atom leaves its own by most of a bond. Other defects of the same atoms, such as swaps, weren't searched in full. Charge transition levels are thermodynamic, between the lowest shapes and spins found at each charge, and include the weakly screened energy of charging a sheet in vacuum. Of the band gaps, only the screened hybrid's and G₀W₀'s have that energy too, so a level just beyond another method's edge (a negative depth) can be inside a free sheet's gap. The screened hybrid's depths can be a few tenths of an eV too large, as its gap is mostly wider than G₀W₀'s and lacks spin–orbit coupling. A substrate or a dielectric would narrow the gap, and make donors and acceptors shallower. A carrier spreads over the cell if its mean weight on the outer half of the atoms is over 60% of that on all. A charge that is only such a carrier isn't counted, and a method that doesn't hold a charge has no value for its levels. A defect that is positive at mid-gap acts as a donor, and one that is negative as an acceptor, while a neutral one may still be a deep trap. There two charges are given where a level lies within 0.1 eV, and a neutral defect's spread carrier counts as given up. The screening length is 2π times the in-plane polarisability. One-electron levels are Kohn–Sham eigenvalues above that method's valence band, aligned by the far atoms with no charge correction. They're among the ten bands on either side of the last filled one, less those that spread over the cell. Without spin or spin–orbit coupling each holds two electrons. HSE06's solid reservoirs have r²SCAN+rVV10's cells, which are scaled to its own minimum unless they hold layers, chains or molecules. In a limit that is rich in one of the host's elements, the monolayer sets the other's, and no further compound is considered. A method in which the monolayer is unstable against its elements has no such limits. Heights count from the bent sheet, and nearest atoms are in Å from the defect's middle, with z along the normal. Moments are Hirshfeld's. A small v is a vacancy.", "notes": ["Bi_In–v_Se(-1) ended with another shape in rev-vdW-DF2 than it started with.", "In HSE06 the charge -2 is stable over less than 0.15 eV, which is within the method's error."], "host_values": {"lattice_constants_Å": {"HSE06": [4.039], "r²SCAN+rVV10": [4.007], "rev-vdW-DF2": [4.049]}, "bonds_in_HSE06_Å": {"In–Se": [2.65], "In–In": [2.8]}, "band_gap_eV": {"HSE06": 2.27, "screened hybrid": 3.18, "r²SCAN+rVV10": 2.07, "rev-vdW-DF2": 1.46, "r²SCAN+rVV10 with spin–orbit coupling": 2.05, "G₀W₀ from r²SCAN, on HSE06's structure": 3.02}, "valence_band_from_the_vacuum_eV": {"HSE06": -6.43, "screened hybrid": -6.95, "r²SCAN+rVV10": -6.27, "rev-vdW-DF2": -6.16, "r²SCAN+rVV10 with spin–orbit coupling": -6.24}, "static_screening_length_in_r²SCAN+rVV10_Å": 40.1, "carriers_trapped_by_the_perfect_sheet": {"about": "In the same cells and methods, the sheet with no defect was searched for a pair of holes or of electrons that traps itself, from joined atoms and broken bonds, and in HSE06 for a single carrier, from a few distortions. A positive depth means that they are lower trapped than in the band, and a negative one that the state is metastable. No barrier to trapping was calculated, and none of this was checked against a measurement.", "states": [{"carriers": "a hole", "structure_in_HSE06": "No bond is made or broken. The largest moment is 0.09 μB, on Se.", "transition": "(+1/0)", "above_the_valence_band_eV": {"HSE06": -0.24, "screened hybrid": 0.2}}, {"carriers": "two holes", "structure_in_HSE06": "One In lies 1.09 Å outwards from a site of In, with 3 Se at 2.52 Å. One In lies 1.09 Å outwards from a site of In, with 3 Se at 2.52 Å. Those two sites are 2.80 Å apart, one above the other.", "transition": "(+2/0)", "above_the_valence_band_eV": {"HSE06": -0.41, "screened hybrid": -0.05, "r²SCAN+rVV10": -0.74}}]}, "formation_energy_eV_per_formula_unit": {"HSE06": -1.29, "r²SCAN+rVV10": -1.2, "rev-vdW-DF2": -0.89}}, "formation_energy_when_neutral_eV": {"from solid Bi (R-3m), solid In (I4/mmm) and solid Se (P3_121)": {"HSE06": 3.28, "r²SCAN+rVV10": 3.24, "rev-vdW-DF2": 2.59}, "on the two limits": "They are lower bounds, since a guest's own compounds with the host's elements may form first, which can raise them by several eV.", "In-rich, with Bi from solid Bi (R-3m)": {"HSE06": 1.99, "r²SCAN+rVV10": 2.04, "rev-vdW-DF2": 1.71}, "Se-rich, with Bi from solid Bi (R-3m)": {"HSE06": 1.99, "r²SCAN+rVV10": 2.04, "rev-vdW-DF2": 1.71}}, "energy_to_part_it_into_its_two_neutral_defects_eV": {"HSE06": 0.96, "r²SCAN+rVV10": 0.98, "rev-vdW-DF2": 0.77}, "charge_with_the_Fermi_level_at_mid_gap": {"HSE06": "0", "screened hybrid": "0", "r²SCAN+rVV10": "0", "rev-vdW-DF2": "0"}, "charges_stable_within_the_gap": {"HSE06": [2, 1, 0, -1, -2], "screened hybrid": [2, 1, 0, -1, -2]}, "charge_transition_levels": [{"transition": "(+2/+1)", "from_the_vacuum_eV": {"HSE06": -6.19, "screened hybrid": -6.3, "r²SCAN+rVV10": -6.35, "rev-vdW-DF2": -6.39, "r²SCAN+rVV10 with spin–orbit coupling": -6.33}, "above_the_valence_band_eV": {"HSE06": 0.24, "screened hybrid": 0.65, "r²SCAN+rVV10": -0.08, "rev-vdW-DF2": -0.23, "r²SCAN+rVV10 with spin–orbit coupling": -0.09}, "below_the_conduction_band_eV": {"HSE06": 2.03, "screened hybrid": 2.53, "r²SCAN+rVV10": 2.15, "rev-vdW-DF2": 1.69, "r²SCAN+rVV10 with spin–orbit coupling": 2.13}}, {"transition": "(+1/0)", "from_the_vacuum_eV": {"HSE06": -5.8, "screened hybrid": -5.86, "r²SCAN+rVV10": -5.85, "rev-vdW-DF2": -5.91, "r²SCAN+rVV10 with spin–orbit coupling": -5.83}, "above_the_valence_band_eV": {"HSE06": 0.64, "screened hybrid": 1.08, "r²SCAN+rVV10": 0.42, "rev-vdW-DF2": 0.25, "r²SCAN+rVV10 with spin–orbit coupling": 0.41}, "below_the_conduction_band_eV": {"HSE06": 1.63, "screened hybrid": 2.1, "r²SCAN+rVV10": 1.65, "rev-vdW-DF2": 1.21, "r²SCAN+rVV10 with spin–orbit coupling": 1.64}}, {"transition": "(0/-1)", "from_the_vacuum_eV": {"HSE06": -4.68, "screened hybrid": -4.8, "r²SCAN+rVV10": -4.66, "rev-vdW-DF2": -4.65, "r²SCAN+rVV10 with spin–orbit coupling": -4.73}, "above_the_valence_band_eV": {"HSE06": 1.75, "screened hybrid": 2.14, "r²SCAN+rVV10": 1.61, "rev-vdW-DF2": 1.51, "r²SCAN+rVV10 with spin–orbit coupling": 1.51}, "below_the_conduction_band_eV": {"HSE06": 0.52, "screened hybrid": 1.04, "r²SCAN+rVV10": 0.46, "rev-vdW-DF2": -0.05, "r²SCAN+rVV10 with spin–orbit coupling": 0.54}}, {"transition": "(-1/-2)", "from_the_vacuum_eV": {"HSE06": -4.2, "screened hybrid": -4.26, "r²SCAN+rVV10": -4.14, "rev-vdW-DF2": -4.23, "r²SCAN+rVV10 with spin–orbit coupling": -4.12}, "above_the_valence_band_eV": {"HSE06": 2.24, "screened hybrid": 2.69, "r²SCAN+rVV10": 2.13, "rev-vdW-DF2": 1.93, "r²SCAN+rVV10 with spin–orbit coupling": 2.12}, "below_the_conduction_band_eV": {"HSE06": 0.03, "screened hybrid": 0.49, "r²SCAN+rVV10": -0.06, "rev-vdW-DF2": -0.47, "r²SCAN+rVV10 with spin–orbit coupling": -0.08}}], "agreement_of_the_methods": "HSE06, r²SCAN+rVV10 and rev-vdW-DF2 agree on the sign of the formation energy from the elements, and span 0.69 eV, or 21% of the largest. HSE06, screened hybrid, r²SCAN+rVV10 and rev-vdW-DF2 agree on its charge at mid-gap. From the vacuum, the 4 functionals' (+2/+1) levels span 0.20 eV, or 9% of HSE06's gap. From the vacuum, the 4 functionals' (+1/0) levels span 0.11 eV, or 5% of HSE06's gap. From the vacuum, the 4 functionals' (0/-1) levels span 0.15 eV, or 7% of HSE06's gap. From the vacuum, the 4 functionals' (-1/-2) levels span 0.12 eV, or 5% of HSE06's gap.", "states": [{"charge": 2, "method": "HSE06", "net_spin_μB": 0, "structure": "One Bi lies 0.11 Å outwards and 0.37 Å sideways from a site of In, with 2 Se at 2.69 Å and 1 In at 2.96 Å. A site of Se is empty, and around it In–In is 4.82 Å, against 4.04 Å in the perfect sheet. The two sites are 2.64 Å apart.", "Bader_charges_e": ["Bi +0.47"], "one_electron_levels_in_the_gap_eV": {"HSE06": ["1.58: empty, 54% on In, 33% on Se, 13% on Bi", "1.96: empty, 44% on In, 34% on Se, 22% on Bi"], "r²SCAN+rVV10 with spin–orbit coupling": ["1.15 (×2): empty", "1.47 (×2): empty"]}, "charge_correction_eV": 2.7, "nearest_atoms": ["Bi 0.00 -0.98 1.41", "Se 1.96 -2.48 2.47", "Se -1.96 -2.48 2.47", "In 0.00 -1.52 -1.50", "In 2.41 2.37 1.15", "In -2.41 2.37 1.15", "Se -2.01 4.45 2.63", "Se 2.01 4.45 2.63", "Se 4.02 0.98 2.63", "Se -4.02 0.98 2.63", "In 1.99 -4.91 1.28", "In -1.99 -4.91 1.28", "In 4.09 -1.32 1.30", "In -4.09 -1.32 1.30"]}, {"charge": 1, "method": "HSE06", "net_spin_μB": 1, "structure": "One Bi lies 0.25 Å outwards and 0.37 Å sideways from a site of In, with 2 Se at 2.73 Å and 1 In at 3.00 Å. A site of Se is empty, and around it In–In is 3.79 Å, against 4.04 Å in the perfect sheet. The two sites are 2.64 Å apart.", "largest_moments_μB": ["In 0.19", "In 0.19", "In 0.07", "In 0.06", "Se 0.06", "Se 0.06", "Bi 0.06"], "Bader_charges_e": ["Bi +0.49"], "one_electron_levels_in_the_gap_eV": {"HSE06": ["0.71: up, filled, 55% on In, 37% on Se, 7% on Bi", "1.83: up, empty, 45% on In, 36% on Se, 19% on Bi", "1.36: down, empty, 55% on In, 36% on Se, 9% on Bi", "2.04: down, empty, 40% on In, 37% on Se, 22% on Bi"], "r²SCAN+rVV10 with spin–orbit coupling": ["0.51: filled", "0.96: empty", "1.42: empty", "1.55: empty", "1.95: empty"]}, "charge_correction_eV": 0.68, "nearest_atoms": ["Bi 0.00 -0.98 1.59", "Se 2.02 -2.54 2.55", "Se -2.02 -2.54 2.55", "In 1.89 2.22 1.23", "In -1.90 2.23 1.23", "In 0.00 -1.39 -1.38", "Se 3.86 1.01 2.56", "Se -3.86 1.01 2.56", "Se 1.98 4.46 2.61", "Se -1.98 4.46 2.61", "In -4.07 -1.33 1.34", "In 4.07 -1.33 1.34", "In 2.00 -4.93 1.33", "In -2.00 -4.93 1.33"]}, {"charge": 0, "method": "HSE06", "net_spin_μB": 0, "structure": "One Bi lies 0.36 Å outwards and 0.30 Å sideways from a site of In, with 2 Se at 2.74 Å and 1 In at 3.03 Å. A site of Se is empty, and around it In–In is 3.11 Å, against 4.04 Å in the perfect sheet. The two sites are 2.64 Å apart. Of the host's atoms, these have drawn together: In–In from 4.04 to 3.11 Å.", "Bader_charges_e": ["Bi +0.55"], "one_electron_levels_in_the_gap_eV": {"HSE06": ["0.04: filled, 67% on Se, 33% on In", "0.67: filled, 56% on In, 39% on Se", "2.17: empty, 41% on In, 38% on Se, 21% on Bi"], "r²SCAN+rVV10 with spin–orbit coupling": ["0.04 (×2): filled", "0.60 (×2): filled", "1.65 (×2): empty"]}, "nearest_atoms": ["Bi 0.00 -1.01 1.75", "In 1.55 2.23 1.35", "In -1.55 2.23 1.35", "In 0.00 -1.29 -1.27", "Se 2.07 -2.59 2.60", "Se -2.07 -2.59 2.61", "Se -3.73 1.05 2.56", "Se 3.74 1.05 2.56", "Se -1.96 4.54 2.62", "Se 1.96 4.54 2.62", "In 4.04 -1.28 1.36", "In -4.04 -1.28 1.36"], "next_states_found": [{"higher_by_eV": {"HSE06": 0.16}, "net_spin_μB": 0, "structure": "One Bi lies 0.10 Å outwards and 0.89 Å sideways from a site of In, with 1 Se at 2.75 Å and 2 In at 2.93 and 3.04 Å. From it, that site's other neighbours are 1 Se at 3.45 Å. A site of Se is empty, and around it In–In is 4.32 Å, against 4.04 Å in the perfect sheet. The two sites are 2.64 Å apart. The sheet bends by 0.2 Å across the cell."}, {"higher_by_eV": {"HSE06": 0.27}, "net_spin_μB": 2, "structure": "One Bi lies 0.21 Å outwards and 0.86 Å sideways from a site of In, with 3 In at 2.95 and 3.23 (×2) Å and 2 Se at 2.99 Å. A site of Se is empty, and around it In–In is 4.07 Å, against 4.04 Å in the perfect sheet. The two sites are 2.64 Å apart."}]}, {"charge": -1, "method": "HSE06", "net_spin_μB": 1, "structure": "One Bi lies 0.24 Å outwards and 1.09 Å sideways from a site of In, with 3 In at 2.94, 2.97 and 3.11 Å and 1 Se at 3.04 Å. From it, that site's other neighbours are 1 Se at 3.47 Å. A site of Se is empty, and around it In–In is 4.06 Å, against 4.04 Å in the perfect sheet. The two sites are 2.64 Å apart. The sheet bends by 0.3 Å across the cell.", "largest_moments_μB": ["In 0.22", "Bi 0.21", "Se 0.19", "In 0.11", "Se 0.05", "Se 0.05"], "Bader_charges_e": ["Bi +0.08"], "one_electron_levels_in_the_gap_eV": {"HSE06": ["0.10: up, filled, 65% on Se, 34% on In", "0.17: up, filled, 65% on Se, 33% on In", "0.71: up, filled, 46% on Se, 35% on In, 19% on Bi", "0.88: up, filled, 42% on Se, 40% on In, 18% on Bi", "0.12: down, filled, 65% on Se, 34% on In", "0.18: down, filled, 65% on Se, 33% on In", "0.79: down, filled, 46% on Se, 35% on In, 19% on Bi", "1.66: down, empty, 43% on In, 39% on Se, 18% on Bi"], "r²SCAN+rVV10 with spin–orbit coupling": ["0.12 (×2): filled", "0.19 (×2): filled", "0.69: filled", "0.79: filled", "0.95: filled", "1.37: empty"]}, "charge_correction_eV": 0.67, "nearest_atoms": ["Bi 0.03 -0.62 1.67", "In 0.03 -1.41 -1.16", "Se 1.99 -2.72 2.66", "In 1.99 1.55 1.19", "In -2.07 1.63 1.26", "Se -2.20 -2.95 2.96", "Se 1.95 3.92 2.49", "Se -2.00 3.99 2.53", "In 1.94 -5.09 1.54", "In -2.10 -5.14 1.64", "In -4.04 -1.80 1.61", "Se -4.08 0.65 2.68", "In 4.04 -1.69 1.43"], "next_states_found": [{"higher_by_eV": {"HSE06": 0.04}, "net_spin_μB": 1, "structure": "One Bi lies 0.20 Å outwards and 1.21 Å sideways from a site of In, with 3 In at 2.93 and 2.98 (×2) Å. From it, that site's other neighbours are 2 Se at 3.29 Å. A site of Se is empty, and around it In–In is 4.19 Å, against 4.04 Å in the perfect sheet. The two sites are 2.64 Å apart. The sheet bends by 0.2 Å across the cell."}, {"higher_by_eV": {"HSE06": 0.09}, "net_spin_μB": 1, "structure": "One Bi lies 0.36 Å outwards and 0.84 Å sideways from a site of In, with 3 In at 2.97 and 3.14 (×2) Å and 2 Se at 3.11 Å. A site of Se is empty, and around it In–In is 3.64 Å, against 4.04 Å in the perfect sheet. The two sites are 2.64 Å apart. The sheet bends by 0.2 Å across the cell."}]}, {"charge": -2, "method": "HSE06", "net_spin_μB": 0, "structure": "One Bi lies 0.39 Å outwards and 1.20 Å sideways from a site of In, with 3 In at 2.93 (×2) and 2.95 Å. From it, that site's other neighbours are 2 Se at 3.44 Å. A site of Se is empty, and around it In–In is 3.91 Å, against 4.04 Å in the perfect sheet. The two sites are 2.64 Å apart. The sheet bends by 0.3 Å across the cell.", "Bader_charges_e": ["Bi +0.02"], "one_electron_levels_in_the_gap_eV": {"HSE06": ["0.01: filled, 68% on Se, 31% on In", "0.05: filled, 65% on Se, 35% on In", "0.26: filled, 64% on Se, 35% on In", "0.29: filled, 64% on Se, 32% on In", "0.87: filled, 45% on Se, 35% on In, 20% on Bi", "1.00: filled, 43% on Se, 39% on In, 18% on Bi"], "r²SCAN+rVV10 with spin–orbit coupling": ["0.06 (×2): filled", "0.26 (×2): filled", "0.33 (×2): filled", "0.86 (×2): filled", "1.10 (×2): filled"]}, "charge_correction_eV": 2.7, "nearest_atoms": ["Bi 0.00 0.02 1.90", "In 0.00 -0.78 -0.93", "In -1.96 2.11 1.29", "In 1.96 2.12 1.29", "Se -2.20 -2.39 2.97", "Se 2.20 -2.39 2.97", "Se -1.98 4.52 2.54", "Se 1.98 4.52 2.53", "In 2.05 -4.59 1.69", "In -2.05 -4.59 1.69", "In 4.03 -1.22 1.60", "In -4.03 -1.22 1.60", "Se 4.09 1.21 2.67", "Se -4.09 1.21 2.67"]}], "lowest_neutral_shapes_of_the_search": [{"method": "r²SCAN+rVV10, roughly, in the small cell", "above_the_lowest_eV": 0.0, "net_spin_μB": 0, "structure": "One Bi lies 0.19 Å outwards and 0.92 Å sideways from a site of In, with 2 Se at 2.80 and 3.16 Å and 2 In at 2.94 and 3.04 Å. A site of Se is empty, and around it In–In is 4.22 Å, against 4.01 Å in the perfect sheet. The two sites are 2.65 Å apart."}, {"method": "r²SCAN+rVV10, roughly, in the small cell", "above_the_lowest_eV": 0.05, "net_spin_μB": 0, "structure": "One Bi lies 0.32 Å outwards and 0.44 Å sideways from a site of In, with 2 Se at 2.74 and 2.79 Å and 1 In at 3.00 Å. A site of Se is empty, and around it In–In is 3.13 Å, against 4.01 Å in the perfect sheet. The two sites are 2.65 Å apart. Of the host's atoms, these have drawn together: In–In from 4.01 to 3.13 Å."}, {"method": "r²SCAN+rVV10, roughly, in the small cell", "above_the_lowest_eV": 0.21, "net_spin_μB": 2, "structure": "One Bi lies 0.24 Å outwards and 0.89 Å sideways from a site of In, with 2 Se at 2.93 and 3.10 Å and 3 In at 2.94, 3.18 and 3.21 Å. A site of Se is empty, and around it In–In is 3.99 Å, against 4.01 Å in the perfect sheet. The two sites are 2.64 Å apart."}, {"method": "r²SCAN+rVV10, roughly, in the small cell", "above_the_lowest_eV": 0.97, "net_spin_μB": 0, "structure": "One Bi lies 0.70 Å inwards and 1.15 Å sideways from a site of In, with 2 Se at 2.70 and 2.72 Å and 3 In at 2.88, 3.39 and 3.42 Å. A site of Se is empty, and around it In–In is 2.94 Å, against 4.01 Å in the perfect sheet. The two sites are 2.65 Å apart. Of the host's atoms, these have drawn together: In–In from 4.01 to 2.94 Å."}], "run_times": ["r²SCAN+rVV10 single point in our DFT code (36 atoms): 12 s on 4 vCPUs (AMD EPYC).", "r²SCAN+rVV10 rough relaxations of the search, up to eight in turn, in our DFT code, 18 runs (35 atoms): 46 to 969 s each on 4 vCPUs (AMD EPYC 9755).", "relaxations with a learned potential, and not DFT (35 atoms): 2 s on one shared H100.", "r²SCAN+rVV10 single point in our DFT code, 7 runs (143 to 144 atoms): 79 to 413 s each on 16 vCPUs (AMD EPYC, AMD EPYC 9755).", "r²SCAN+rVV10 relaxation in our DFT code, 8 runs (143 atoms): 277 to 945 s each on 16 vCPUs (AMD EPYC 9755, Intel Xeon 6975P-C).", "HSE06 single point in our DFT code (144 atoms): 15 s on one H200.", "HSE06 relaxation in our DFT code, 20 runs (143 atoms): 15 to 40 s each on one H100.", "HSE06 search for a lower electronic state in our DFT code, 6 runs (143 atoms): 46 to 70 s each on one H100.", "r²SCAN+rVV10 search for a lower electronic state in our DFT code, 5 runs (143 atoms): 455 to 921 s each on 16 vCPUs (AMD EPYC 9755).", "screened hybrid single point in our DFT code (144 atoms): 53 s on one H200.", "screened hybrid single point with a search for a lower electronic state in our DFT code, 5 runs (143 atoms): 77 to 193 s each on one H100.", "rev-vdW-DF2 single point in our DFT code (144 atoms): 48 s on 16 vCPUs (AMD EPYC).", "rev-vdW-DF2 relaxation with a search for a lower electronic state in our DFT code, 5 runs (143 atoms): 198 to 943 s each on 16 vCPUs (AMD EPYC 9755).", "r²SCAN+rVV10 spin–orbit single point in our DFT code (144 atoms): 18 s on one H200.", "r²SCAN+rVV10 spin–orbit single point with a search for a lower electronic state in our DFT code, 5 runs (143 atoms): 18 to 54 s each on one H100."]}